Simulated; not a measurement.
{"formula": "C16H19CrS2", "space_group": "P-1", "property": "effective masses", "method": {"name": "r²SCAN+rVV10 without spin–orbit coupling or phonons, as the bare bands' conductivity masses, averaged over each edge's carriers at 300 K", "program": "The DFT code and BoltzTraP2 26.3.1"}, "notes": ["A carrier's mass is the harmonic mean over directions.", "The distance to the next band is the least at one k-point, among the states within 0.1 eV of the edge.", "The moments are held in their order, which a real crystal may have lost at 300 K. Another order, even of nearly the same energy, can halve or double a heavy mass.", "Values are capped at 50 mₑ. A heavier mass is only rough, and the interpolation's noise can make it far too light.", "Coordinates of k are in the reciprocal axes of the conventional cell.", "The remaining notes are on the crystal's structure and ground state.", "Without a U, the gap in r²SCAN+rVV10 of a compound with moments on an open d shell can be several times too narrow.", "r²SCAN+rVV10 can choose the wrong magnetic order, or give one to a crystal that really has none."], "caution": "Some of these results are doubtful; see the notes after them.", "structure": {"cell": {"a": 7.923, "b": 10.239, "c": 10.584, "alpha": 62.75, "beta": 70.75, "gamma": 81.31}, "sites": [["Cr", "2i", 0.0608, 0.0854, 0.0643], ["C", "2i", 0.0105, 0.7928, 0.798], ["C", "2i", 0.0678, 0.7058, 0.9273], ["C", "2i", 0.0852, 0.3326, 0.9459], ["C", "2i", 0.0835, 0.4342, 0.7911], ["C", "2i", 0.0866, 0.2168, 0.6481], ["C", "2i", 0.106, 0.3369, 0.5086], ["C", "2i", 0.1248, 0.8604, 0.6402], ["C", "2i", 0.1804, 0.1977, 0.1542], ["C", "2i", 0.2391, 0.2716, 0.9961], ["C", "2i", 0.2403, 0.1606, 0.6946], ["C", "2i", 0.2527, 0.6566, 0.9338], ["C", "2i", 0.2722, 0.3999, 0.4185], ["C", "2i", 0.2959, 0.1279, 0.254], ["C", "2i", 0.4081, 0.2215, 0.6015], ["C", "2i", 0.4243, 0.3418, 0.464], ["C", "2i", 0.4281, 0.2925, 0.9], ["H", "2i", -0.0124, 0.3824, 0.4735], ["H", "2i", 0.0284, 0.5895, 0.2336], ["H", "2i", 0.0679, 0.5474, 0.7782], ["H", "2i", 0.0853, 0.9742, 0.583], ["H", "2i", 0.1118, 0.8022, 0.579], ["H", "2i", 0.206, 0.4275, 0.7083], ["H", "2i", 0.2404, 0.0234, 0.3452], ["H", "2i", 0.2658, 0.8603, 0.6319], ["H", "2i", 0.2628, 0.5376, 0.9706], ["H", "2i", 0.2855, 0.68, 0.0138], ["H", "2i", 0.2825, 0.4951, 0.3126], ["H", "2i", 0.3062, 0.1996, 0.3026], ["H", "2i", 0.3527, 0.7098, 0.8263], ["H", "2i", 0.4306, 0.1076, 0.1943], ["H", "2i", 0.4395, 0.308, 0.7886], ["H", "2i", 0.4453, 0.61, 0.6064], ["H", "2i", 0.4844, 0.3904, 0.8881], ["H", "2i", 0.5121, 0.1994, 0.9467], ["H", "2i", 0.4746, 0.8242, 0.3614], ["S", "2i", 0.1268, 0.8537, 0.2372], ["S", "2i", 0.2222, 0.0131, 0.8733]], "relaxed_in": "r²SCAN+rVV10", "starting_structure": "a measured one from the Crystallography Open Database"}, "values": {"electron_mass_mₑ": 8.1, "electron_masses_by_direction_mₑ": {"at 2° from b": 3.5, "at 8° from a": 15, "at 3° from the normal to the ab plane": "over 50"}, "electron_density_of_states_mass_mₑ": 5.8, "effective_density_of_conduction_states_at_300_K_per_cm3": 3.5e+20, "conduction_bottom_at": "zone-boundary point k = (0, 0, 0.5)", "distance_to_the_next_conduction_band_of_its_spin_eV": 0.06, "hole_mass_mₑ": "over 50", "hole_masses_by_direction_mₑ": {"at 22° from [11−1]": "over 50", "at 12° from b": "over 50", "at 15° from [1−11]": "over 50"}, "hole_density_of_states_mass_mₑ": 19, "effective_density_of_valence_states_at_300_K_per_cm3": 2e+21, "valence_top_at": "zone-boundary point k = (0.5, 0, 0.5)", "distance_to_the_next_valence_band_of_its_spin_eV": 0.26}, "ground_state": {"method": "r²SCAN+rVV10", "program": "dft", "energy_above_hull_meV_per_atom": 120, "magnetic_order": "antiferromagnetic"}, "notes_on_the_results": {"notes": ["Electrons, whose edge lies at the zone-boundary point k = (0, 0, 0.5): 3.50 mₑ at 2° from b, 14.6 at 8° from a and 56 at 3° from the normal to the ab plane, with a harmonic mean of 8.06. Their density-of-states mass, with all bands and valleys, is 5.79 mₑ. At the edge's own wavevector, the next band of its spin lies 0.16 eV higher. Among the states within 0.1 eV of the edge, that vertical distance falls to about 0.06 eV.", "Holes, whose edge lies at the zone-boundary point k = (0.5, 0, 0.5): 100 mₑ at 22° from [11−1], 290 at 12° from b and 1100 at 15° from [1−11], with a harmonic mean of 210. Their density-of-states mass, with all bands and valleys, is 18.7 mₑ. At the edge's own wavevector, the next band of its spin lies 0.29 eV lower. Among the states within 0.1 eV of the edge, that vertical distance falls to about 0.26 eV.", "HSE06 puts the valence top at Γ, so the holes' masses may differ from these."], "on_the_method": {"known_error": "We have no test on magnets or on crystals of molecules or on bands as narrow as its electrons' and holes', whose masses depend strongly on the functional, and whose real carriers often hop as small polarons."}}, "run_times": {"this_property": ["r²SCAN+rVV10 single point with band energies, 5 runs (76 atoms, 60 k-points, spin-polarised): from 2.9 min (bands at 1 k-point) to 11 min (bands at 320 k-points) on 16 vCPUs, summing to 34 min.", "BoltzTraP2, band interpolation and Boltzmann transport (76 atoms, 14 bands, 235 irreducible k-points): 5 s on 4 vCPUs (AMD EPYC).", "Together these used 9.2 vCPU-hours."]}}